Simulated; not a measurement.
{"formula": "Cs2Sc2ZrTe6", "space_group": "C2/m", "property": "Bader charges", "method": {"name": "r²SCAN+rVV10, with Bader's analysis of the density", "program": "our DFT code", "known_error": "In our tests on over 100 crystals, our DFT code's and VASP's mean charges of an element differed by 0.01 e in the median, and by about 0.3 e at most, in perchlorates, where our DFT code's match a calculation with all the electrons."}, "notes": ["A Bader charge is not an oxidation state: in a salt it's usually smaller, and in an alloy it also counts how the atoms share the space.", "Our own script averages the atoms' charges, and gives any maximum of the density on a bond between two like atoms of a non-metal or metalloid to those atoms.", "The values leave out spin–orbit coupling.", "The remaining notes are on the crystal's structure and ground state.", "Without spin–orbit coupling, a narrow gap in r²SCAN+rVV10 of a compound of Sb, Te, Hg or Tl can be too wide as well as too narrow.", "With spin–orbit coupling a gap in r²SCAN+rVV10 is usually too narrow, so it needn't be nearer the real one than the gap without."], "structure": {"cell": {"a": 7.243, "b": 12.564, "c": 9.372, "beta": 105.09}, "sites": [["Cs", "4g", 0, 0.1664, 0], ["Sc", "4h", 0, 0.332, 0.5], ["Zr", "2c", 0, 0, 0.5], ["Te", "4i", 0.2735, 0, 0.3172], ["Te", "8j", 0.2297, 0.1641, 0.6839]], "relaxed_in": "r²SCAN+rVV10", "starting_structure": "a calculated one from the Alexandria database"}, "values": {"mean_charges_e": {"Cs": 0.78, "Sc": 1.7, "Zr": 1.86, "Te": -1.14}, "mean_basin_volumes_Å3": {"Cs": 39.4, "Sc": 11.9, "Zr": 15.2, "Te": 45.9}}, "ground_state": {"method": "r²SCAN+rVV10", "program": "our DFT code", "energy_above_hull_meV_per_atom": 0, "magnetic_order": "none"}, "notes_on_the_results": {"notes": ["The basins leave out 5% of the cell, where the density is under 0.001 electrons per bohr³."]}, "run_times": {"this_property": ["Our DFT code, r²SCAN+rVV10 single point with Bader charges (11 atoms, 100 k-points): 11 s on 16 vCPUs (AMD EPYC)."]}}